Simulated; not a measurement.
{"formula": "ZrNiAs2", "space_group": "P4/nmm", "property": "band gap", "method": {"name": "HSE06, without phonons or spin–orbit coupling", "program": "dft", "known_error": "In our tests HSE06 closed several narrow gaps, of up to 0.3 eV, and an optical one of 0.75 eV. A zero can also be false where the real crystal has a lower symmetry."}, "structure": {"origin_choice": 2, "cell": {"a": 3.8, "c": 9.01}, "sites": [["Zr", "2c", 0.25, 0.25, 0.2621], ["Ni", "2a", 0.75, 0.25, 0], ["As", "2b", 0.75, 0.25, 0.5], ["As", "2c", 0.25, 0.25, 0.843]], "relaxed_in": "r²SCAN", "starting_structure": "a calculated one from the Alexandria database"}, "values": {"band_gap_eV": 0.0}, "ground_state": {"method": "r²SCAN", "program": "dft", "energy_above_hull_meV_per_atom": 27, "band_gap_eV": 0.0, "magnetic_order": "none"}, "run_times": {"this_property": ["HSE06 single point with band energies (8 atoms, 147 k-points, bands at 5 k-points): 1.7 min on 16 vCPUs (AMD EPYC)."]}}